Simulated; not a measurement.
{"formula": "SrMg3Ga", "space_group": "P2_1/m", "property": "electric field gradients and quadrupole couplings", "method": {"name": "r²SCAN", "program": "dft", "known_error": "In our tests on 74 crystals, 83 quadrupole couplings of various elements lay typically 10% from the measured ones, and within 25% four times in five, though small ones can be far off."}, "notes": ["The gradients are for atoms at rest. Vzz is the tensor's principal value of largest size. A coupling is the size of eQVzz/h, for the isotope's tabulated quadrupole moment Q (Stone, IAEA, INDC(NDS)-0833, 2021). A site's number counts its element's sites in the structure's order."], "caution": "Some of these results are doubtful; see the notes after them.", "structure": {"cell": {"a": 7.611, "b": 4.515, "c": 7.995, "beta": 106.48}, "sites": [["Sr", "2e", 0.1949, 0.25, 0.1777], ["Mg", "2e", 0.0952, 0.25, 0.6421], ["Mg", "2e", 0.6517, 0.25, 0.4741], ["Mg", "2e", 0.6507, 0.25, 0.1035], ["Ga", "2e", 0.4774, 0.25, 0.7429]], "relaxed_in": "r²SCAN", "starting_structure": "a calculated one from the Alexandria database"}, "values": {"sites": {"Sr": {"Vzz_1e21_V_per_m2": 3.84, "asymmetry": 0.16, "isotope": "87Sr", "quadrupole_coupling_size_MHz": 28.3, "highest_NQR_line_MHz": 4.71}, "Mg1": {"Vzz_1e21_V_per_m2": -1.41, "asymmetry": 0.01, "isotope": "25Mg", "quadrupole_coupling_size_MHz": 6.78, "highest_NQR_line_MHz": 2.03}, "Mg2": {"Vzz_1e21_V_per_m2": -0.51, "asymmetry": 0.92, "isotope": "25Mg", "quadrupole_coupling_size_MHz": 2.45, "highest_NQR_line_MHz": 0.658}, "Mg3": {"Vzz_1e21_V_per_m2": 0.7, "asymmetry": 1.0, "isotope": "25Mg", "quadrupole_coupling_size_MHz": 3.39, "highest_NQR_line_MHz": 0.896}, "Ga": {"Vzz_1e21_V_per_m2": -2.88, "asymmetry": 0.49, "Vzz_axis": "along b", "isotope": "69Ga", "quadrupole_coupling_size_MHz": 11.9, "highest_NQR_line_MHz": 6.19}}}, "ground_state": {"method": "r²SCAN", "program": "dft", "energy_above_hull_meV_per_atom": 26, "magnetic_order": "none"}, "notes_on_the_results": {"notes": ["By Löwdin's projections, Ga's p orbital along the axis of Vzz holds 1.25 electrons, and the two across it 1.20 each on average. These counts move charge from anions to cations, so they compare only between sites with like neighbours, and to about 0.03 electron. In our tests an imbalance of under 0.2 electron followed the gradient poorly.", "At Sr, Mg1, Mg2 and Mg3, a coarser mesh of k-points may change the gradient by up to a quarter, or by 0.04 × 10²¹ V/m² where it is small.", "Where the asymmetry is near 1, Vzz's sign and axis say little."]}, "run_times": {"this_property": ["r²SCAN single point with electric field gradients, 2 runs (10 atoms): 23 s (756 k-points) and 28 s (1,584 k-points) on 16 vCPUs (AMD EPYC).", "r²SCAN single point (10 atoms, 336 k-points): 13 s on 16 vCPUs (AMD EPYC).", "Together these used 17 vCPU-minutes."]}}